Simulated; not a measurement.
{"formula": "Sc4CoSe", "space_group": "Pnma", "property": "plasma frequency and Fermi velocity", "method": {"name": "r²SCAN", "program": "The DFT code and BoltzTraP2 26.3.1", "known_error": "In our tests on 28 metals, its plasma frequencies missed the measured ones by 13% in the median and were mostly too high, most of all in the magnets Fe and FeSn, at 1.7 and 2.6 times the measured."}, "notes": ["BoltzTraP2 interpolated the bands from 567 irreducible k-points. The sums over the Fermi surface are at 300 K, without spin–orbit coupling. The plasma frequency is Drude's, unscreened. All electrons are taken to have one mean free path λ, which isn't calculated. Correlations that make electrons heavier are left out.", "These are the figures of the magnetic order that is given, and can change much with that order."], "caution": "The crystal's structure or ground state is in some doubt; see the notes after the results.", "values": {"plasma_frequency_eV": 1.6, "rms_fermi_velocity_1e5_m_per_s": 1.65, "resistivity_times_mean_free_path_1e-16_ohm_m2": 35.5, "lowest_plasma_frequency_eV": 0.8, "highest_plasma_frequency_eV": 2.46, "resistivity_times_mean_free_path_along_best_axis_1e-16_ohm_m2": 16.0, "resistivity_times_mean_free_path_along_worst_axis_1e-16_ohm_m2": 98.3}, "structure": {"cell": {"a": 7.28, "b": 3.672, "c": 17.396}, "sites": [["Sc", "4c", 0.0006, 0.25, 0.0687], ["Sc", "4c", 0.0422, 0.25, 0.7836], ["Sc", "4c", 0.1388, 0.25, 0.5492], ["Sc", "4c", 0.1425, 0.25, 0.3517], ["Co", "4c", 0.255, 0.25, 0.9474], ["Se", "4c", 0.2577, 0.25, 0.1918]], "relaxed_in": "r²SCAN", "starting_structure": "a calculated one from the Alexandria database"}, "ground_state": {"method": "r²SCAN", "program": "dft", "energy_above_hull_meV_per_atom": 56, "magnetic_order": "antiferromagnetic", "kind_of_order_is_decided_in_this_method": false}, "notes_on_the_results": {"notes": ["The plasma frequency is 2.46 eV along b, 1.01 along a and 0.80 along c, with a root mean square of 1.60. On their own k-mesh, these sums have 0.70 states per eV and atom at the Fermi level.", "The resistivity times λ is 16.0 × 10⁻¹⁶ Ω m² along b, 85.6 along a and 98.3 along c, with a harmonic mean of 35.5.", "The remaining notes are on the crystal's structure and ground state.", "The magnetic order is undecided, since the lowest states are too close to rank with confidence. DFT often gives a metal weak moments that the real one lacks, so this one's may not be real."]}, "run_times": {"this_property": ["r²SCAN single point with band energies, 8 runs (24 atoms, 200 k-points, spin-polarised): from 4.1 min (bands at 42 k-points) to 16 min (bands at 320 k-points) on 16 vCPUs, summing to 75 min.", "BoltzTraP2, band interpolation and Boltzmann transport, 4 runs (24 atoms): from 4 s (36 bands, 42 irreducible k-points) to 12 s (38 bands, 567 irreducible k-points) on 4 vCPUs (AMD EPYC), summing to 26 s.", "Together these used 20 vCPU-hours."]}}